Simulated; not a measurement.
{"formula": "Sc6Ge2Te3S", "space_group": "C2/m", "property": "Bader charges", "method": {"name": "r²SCAN, with Bader's analysis of the density", "program": "our DFT code", "known_error": "In our tests on over 100 crystals, our DFT code's and VASP's mean charges of an element differed by 0.01 e in the median, and by about 0.3 e at most, in perchlorates, where our DFT code's match a calculation with all the electrons."}, "notes": ["A Bader charge is not an oxidation state: in a salt it's usually smaller, and in an alloy it also counts how the atoms share the space.", "Our own script averages the atoms' charges, and gives any maximum of the density on a bond between two like atoms of a non-metal or metalloid to those atoms.", "Electrons between the atoms, as in an electride, count as an atom's unless the density has a maximum there.", "The values leave out spin–orbit coupling."], "values": {"mean_charges_e": {"Sc": 1.59, "Ge": -1.98, "Te": -1.33, "S": -1.63}, "mean_basin_volumes_Å3": {"Sc": 11.9, "Ge": 31.7, "Te": 36.7, "S": 27.4}}, "structure": {"cell": {"a": 17.555, "b": 3.968, "c": 8.081, "beta": 104.84}, "sites": [["Sc", "4i", 0.1586, 0, 0.6019], ["Sc", "4i", 0.1734, 0, 0.0628], ["Sc", "4i", 0.4909, 0, 0.2728], ["Ge", "4i", 0.3339, 0, 0.1698], ["Te", "2a", 0, 0, 0], ["Te", "4i", 0.3347, 0, 0.6662], ["S", "2c", 0, 0, 0.5]], "relaxed_in": "r²SCAN", "starting_structure": "a calculated one from the Alexandria database"}, "ground_state": {"method": "r²SCAN", "program": "our DFT code", "energy_above_hull_meV_per_atom": 17, "magnetic_order": "none"}, "run_times": {"this_property": ["Our DFT code, r²SCAN single point with Bader charges (12 atoms, 405 k-points): 20 s on 16 vCPUs (AMD EPYC)."]}}